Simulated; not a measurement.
{"series": "Core levels of the products of the adsorption of AsH3 on the close-packed faces of bare metals", "what_changes": "the metal", "about": "These values are gathered from the members' own records, and the series may have further members that aren't given here. A pair of members is compared in the methods that have both. The methods disagree on it if two put it in opposite orders, each by more than any stated margin, and it's otherwise too close to tell if one is within that margin. Signs are counted likewise. A percentage is null where the mean size is within the margin. Agreement between methods doesn't show that they're right.", "quantities": [{"quantity": "As 3d5/2 binding energy from the Fermi level, in eV", "methods_and_checks": ["Plane-wave PAW DFT in VASP 6.6.1, as the difference of total energies with and without a core hole, corrected on a surface for the hole's periodic images. Each functional takes the same structure, which r²SCAN+rVV10 in our DFT code relaxed, mostly from a learned potential's proposal. Each element's binding energies are tied to one measured line, so the functionals' agreement on their size shows little, and it's their changes between members that test them. The runs have a frozen core, and on our test molecules r²SCAN's 2p shifts of Al, Si, P and S were on average 6 to 7% larger than all-electron PySCF's, by up to 0.6 eV, and some metals' were off by as large a share or more. A small shift whose initial- and final-state parts nearly cancel can be off by a larger one. A member with unlike atoms of an element gives the sort that its note names. Unless the quantity names an element, that atom can be of another element from one member to the next, as the one that binds comes first. Outside metals each face has its own zero, its vacuum level, so a change of binding energy between faces includes that of their potentials, and spectra wouldn't show it as it stands. Members can differ in their site and coverage, and their own records have the known errors."], "members": [{"member": "bare Co(0001)", "note": "3d5/2 of As, bonded to 3 Co of the surface; its sort is unchecked against measurements", "r²SCAN": 39.98, "RPBE": 40.25, "PBEsol": 40.33}, {"member": "bare Mo(110)", "note": "3d5/2 of As, bonded to 4 Mo of the surface; its sort is unchecked against measurements", "r²SCAN": 40.07, "RPBE": 40.24, "PBEsol": 40.29}, {"member": "bare Ru(0001)", "note": "3d5/2 of As, bonded to 3 Ru of the surface; its sort is unchecked against measurements", "r²SCAN": 40.18, "RPBE": 40.32, "PBEsol": 40.36}, {"member": "bare Rh(111)", "note": "3d5/2 of As, bonded to 3 Rh of the surface; its sort is unchecked against measurements", "r²SCAN": 40.46, "RPBE": 40.6, "PBEsol": 40.64}, {"member": "bare Pd(111)", "note": "3d5/2 of As, bonded to 3 Pd of the surface; its sort is unchecked against measurements", "r²SCAN": 40.73, "RPBE": 40.87, "PBEsol": 40.91}, {"member": "bare Ta(110)", "note": "3d5/2 of As, bonded to 4 Ta of the surface; its sort is unchecked against measurements", "r²SCAN": 39.66, "RPBE": 39.84, "PBEsol": 39.89}, {"member": "bare W(110)", "note": "3d5/2 of As, bonded to 4 W of the surface; its sort is unchecked against measurements", "r²SCAN": 40.19, "RPBE": 40.35, "PBEsol": 40.39}, {"member": "bare Ir(111)", "note": "3d5/2 of As, bonded to 3 Ir of the surface; its sort is unchecked against measurements", "r²SCAN": 40.65, "RPBE": 40.76, "PBEsol": 40.8}, {"member": "bare Pt(111)", "note": "3d5/2 of As, bonded to 3 Pt of the surface; its sort is unchecked against measurements", "r²SCAN": 41.0, "RPBE": 41.09, "PBEsol": 41.12}], "agreement": {"margin": 0.1, "all methods": {"on_each_member's_sign": {"agree": 9, "disagree": 0}, "on_each_pair's_order": {"agree": 29, "disagree": 0, "too_close_to_tell": 7}}, "RPBE against r²SCAN": {"on_each_member's_sign": {"agree": 9, "disagree": 0}, "on_each_pair's_order": {"agree": 30, "disagree": 0, "too_close_to_tell": 6}, "mean_difference": 0.156, "mean_absolute_difference_as_percent_of_the_mean_size": 0.4, "mean_absolute_difference_in_changes_between_members_as_percent_of_their_mean_size": 11.2}, "PBEsol against r²SCAN": {"on_each_member's_sign": {"agree": 9, "disagree": 0}, "on_each_pair's_order": {"agree": 29, "disagree": 0, "too_close_to_tell": 7}, "mean_difference": 0.201, "mean_absolute_difference_as_percent_of_the_mean_size": 0.5, "mean_absolute_difference_in_changes_between_members_as_percent_of_their_mean_size": 13.9}}}, {"quantity": "shift from free AsH3's As bonded to 3 H, in eV", "methods_and_checks": ["Plane-wave PAW DFT in VASP 6.6.1, as the difference of total energies with and without a core hole, corrected on a surface for the hole's periodic images. Each functional takes the same structure, which r²SCAN+rVV10 in our DFT code relaxed, mostly from a learned potential's proposal. Each element's binding energies are tied to one measured line, so the functionals' agreement on their size shows little, and it's their changes between members that test them. The runs have a frozen core, and on our test molecules r²SCAN's 2p shifts of Al, Si, P and S were on average 6 to 7% larger than all-electron PySCF's, by up to 0.6 eV, and some metals' were off by as large a share or more. A small shift whose initial- and final-state parts nearly cancel can be off by a larger one. A member with unlike atoms of an element gives the sort that its note names. Unless the quantity names an element, that atom can be of another element from one member to the next, as the one that binds comes first. Outside metals each face has its own zero, its vacuum level, so a change of binding energy between faces includes that of their potentials, and spectra wouldn't show it as it stands. Members can differ in their site and coverage, and their own records have the known errors."], "members": [{"member": "bare Co(0001)", "note": "3d5/2 of As, bonded to 3 Co of the surface; counted from free AsH3's As bonded to 3 H; its sort is unchecked against measurements", "r²SCAN": -3.95, "RPBE": -3.89, "PBEsol": -3.47}, {"member": "bare Mo(110)", "note": "3d5/2 of As, bonded to 4 Mo of the surface; counted from free AsH3's As bonded to 3 H; its sort is unchecked against measurements", "r²SCAN": -4.24, "RPBE": -4.23, "PBEsol": -3.87}, {"member": "bare Ru(0001)", "note": "3d5/2 of As, bonded to 3 Ru of the surface; counted from free AsH3's As bonded to 3 H; its sort is unchecked against measurements", "r²SCAN": -3.72, "RPBE": -3.73, "PBEsol": -3.37}, {"member": "bare Rh(111)", "note": "3d5/2 of As, bonded to 3 Rh of the surface; counted from free AsH3's As bonded to 3 H; its sort is unchecked against measurements", "r²SCAN": -3.35, "RPBE": -3.35, "PBEsol": -2.97}, {"member": "bare Pd(111)", "note": "3d5/2 of As, bonded to 3 Pd of the surface; counted from free AsH3's As bonded to 3 H; its sort is unchecked against measurements", "r²SCAN": -2.94, "RPBE": -2.98, "PBEsol": -2.6}, {"member": "bare Ta(110)", "note": "3d5/2 of As, bonded to 4 Ta of the surface; counted from free AsH3's As bonded to 3 H; its sort is unchecked against measurements", "r²SCAN": -4.39, "RPBE": -4.42, "PBEsol": -4.13}, {"member": "bare W(110)", "note": "3d5/2 of As, bonded to 4 W of the surface; counted from free AsH3's As bonded to 3 H; its sort is unchecked against measurements", "r²SCAN": -3.84, "RPBE": -3.89, "PBEsol": -3.59}, {"member": "bare Ir(111)", "note": "3d5/2 of As, bonded to 3 Ir of the surface; counted from free AsH3's As bonded to 3 H; its sort is unchecked against measurements", "r²SCAN": -2.74, "RPBE": -2.8, "PBEsol": -2.46}, {"member": "bare Pt(111)", "note": "3d5/2 of As, bonded to 3 Pt of the surface; counted from free AsH3's As bonded to 3 H; its sort is unchecked against measurements", "r²SCAN": -2.16, "RPBE": -2.29, "PBEsol": -1.94}], "agreement": {"margin": 0.1, "all methods": {"on_each_member's_sign": {"agree": 9, "disagree": 0}, "on_each_pair's_order": {"agree": 34, "disagree": 1, "too_close_to_tell": 1}}, "RPBE against r²SCAN": {"on_each_member's_sign": {"agree": 9, "disagree": 0}, "on_each_pair's_order": {"agree": 35, "disagree": 0, "too_close_to_tell": 1}, "mean_difference": -0.0278, "mean_absolute_difference_as_percent_of_the_mean_size": 1.2, "mean_absolute_difference_in_changes_between_members_as_percent_of_their_mean_size": 6.9}, "PBEsol against r²SCAN": {"on_each_member's_sign": {"agree": 9, "disagree": 0}, "on_each_pair's_order": {"agree": 34, "disagree": 1, "too_close_to_tell": 1}, "mean_difference": 0.326, "mean_absolute_difference_as_percent_of_the_mean_size": 9.4, "mean_absolute_difference_in_changes_between_members_as_percent_of_their_mean_size": 10.8}}}, {"quantity": "shift from the substrate's own line, of a surface atom that the species has changed, in eV", "methods_and_checks": ["Plane-wave PAW DFT in VASP 6.6.1, as the difference of total energies with and without a core hole, corrected on a surface for the hole's periodic images. Each functional takes the same structure, which r²SCAN+rVV10 in our DFT code relaxed, mostly from a learned potential's proposal. Each element's binding energies are tied to one measured line, so the functionals' agreement on their size shows little, and it's their changes between members that test them. The runs have a frozen core, and on our test molecules r²SCAN's 2p shifts of Al, Si, P and S were on average 6 to 7% larger than all-electron PySCF's, by up to 0.6 eV, and some metals' were off by as large a share or more. A small shift whose initial- and final-state parts nearly cancel can be off by a larger one. A member with unlike atoms of an element gives the sort that its note names. Unless the quantity names an element, that atom can be of another element from one member to the next, as the one that binds comes first. Outside metals each face has its own zero, its vacuum level, so a change of binding energy between faces includes that of their potentials, and spectra wouldn't show it as it stands. Members can differ in their site and coverage, and their own records have the known errors."], "members": [{"member": "bare Co(0001)", "note": "2p3/2 of surface Co bonded to 9 Co, and to As of the species; its own record has a doubt; its sort is unchecked against measurements", "r²SCAN": -0.05, "RPBE": -0.07, "PBEsol": -0.09}, {"member": "bare Mo(110)", "note": "3d5/2 of surface Mo bonded to 10 Mo, and to As of the species; its sort is unchecked against measurements", "r²SCAN": -0.15, "RPBE": -0.17, "PBEsol": -0.18}, {"member": "bare Ru(0001)", "note": "3d5/2 of surface Ru bonded to H and 9 Ru, and to As of the species; its sort is unchecked against measurements", "r²SCAN": -0.28, "RPBE": -0.28, "PBEsol": -0.28}, {"member": "bare Rh(111)", "note": "3d5/2 of surface Rh bonded to H and 9 Rh, and to As of the species; its sort is unchecked against measurements", "r²SCAN": -0.15, "RPBE": -0.17, "PBEsol": -0.2}, {"member": "bare Pd(111)", "note": "3d5/2 of surface Pd bonded to 9 Pd, and to As of the species; its sort is unchecked against measurements", "r²SCAN": 0.74, "RPBE": 0.66, "PBEsol": 0.62}, {"member": "bare Ta(110)", "note": "4f7/2 of surface Ta bonded to H and 10 Ta, and to As of the species; its sort is unchecked against measurements", "r²SCAN": 0.42, "RPBE": 0.38, "PBEsol": 0.37}, {"member": "bare W(110)", "note": "4f7/2 of surface W bonded to H and 10 W, and to As of the species; its sort is unchecked against measurements", "r²SCAN": -0.08, "RPBE": -0.1, "PBEsol": -0.11}, {"member": "bare Ir(111)", "note": "4f7/2 of surface Ir bonded to 9 Ir, and to As of the species; its sort is unchecked against measurements", "r²SCAN": -0.35, "RPBE": -0.35, "PBEsol": -0.35}, {"member": "bare Pt(111)", "note": "4f7/2 of surface Pt bonded to 9 Pt, and to As of the species; its sort is unchecked against measurements", "r²SCAN": 0.34, "RPBE": 0.27, "PBEsol": 0.25}], "agreement": {"margin": 0.1, "all methods": {"on_each_member's_sign": {"agree": 7, "disagree": 0, "too_close_to_tell": 2}, "on_each_pair's_order": {"agree": 26, "disagree": 0, "too_close_to_tell": 10}}, "RPBE against r²SCAN": {"on_each_member's_sign": {"agree": 7, "disagree": 0, "too_close_to_tell": 2}, "on_each_pair's_order": {"agree": 28, "disagree": 0, "too_close_to_tell": 8}, "mean_difference": -0.03, "mean_absolute_difference_as_percent_of_the_mean_size": 10.5, "mean_absolute_difference_in_changes_between_members_as_percent_of_their_mean_size": 7.6}, "PBEsol against r²SCAN": {"on_each_member's_sign": {"agree": 7, "disagree": 0, "too_close_to_tell": 2}, "on_each_pair's_order": {"agree": 26, "disagree": 0, "too_close_to_tell": 10}, "mean_difference": -0.0456, "mean_absolute_difference_as_percent_of_the_mean_size": 16.0, "mean_absolute_difference_in_changes_between_members_as_percent_of_their_mean_size": 10.7}}}]}